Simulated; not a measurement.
{"formula": "Zn5SeS4", "space_group": "P3m1", "property": "electric field gradients and quadrupole couplings", "method": {"name": "r²SCAN", "program": "dft", "known_error": "In our tests on 74 crystals, 83 quadrupole couplings of various elements lay typically 10% from the measured ones, and within 25% four times in five, though small ones can be far off."}, "notes": ["The gradients are for atoms at rest. Vzz is the tensor's principal value of largest size. A coupling is the size of eQVzz/h, for the isotope's tabulated quadrupole moment Q (Stone, IAEA, INDC(NDS)-0833, 2021). A site's number counts its element's sites in the structure's order.", "The remaining notes are on the crystal's structure and ground state.", "The gap in r²SCAN is typically 20 to 30% too narrow, by our tests."], "caution": "The crystal's structure or ground state is in some doubt; see the notes after the results.", "values": {"sites": {"Zn1": {"Vzz_1e21_V_per_m2": 0.82, "asymmetry": 0.0, "Vzz_axis": "along c (towards a neighbouring Se)", "isotope": "67Zn", "quadrupole_coupling_size_MHz": 2.41, "highest_NQR_line_MHz": 0.722}, "Zn2": {"Vzz_1e21_V_per_m2": -0.144, "asymmetry": 0.0, "Vzz_axis": "along c (towards a neighbouring S)", "isotope": "67Zn", "quadrupole_coupling_size_MHz": 0.425, "highest_NQR_line_MHz": 0.128}, "Zn3": {"Vzz_1e21_V_per_m2": -0.148, "asymmetry": 0.0, "Vzz_axis": "along c (towards a neighbouring S)", "isotope": "67Zn", "quadrupole_coupling_size_MHz": 0.438, "highest_NQR_line_MHz": 0.131}, "Zn4": {"Vzz_1e21_V_per_m2": -0.141, "asymmetry": 0.0, "Vzz_axis": "along c (towards a neighbouring S)", "isotope": "67Zn", "quadrupole_coupling_size_MHz": 0.415, "highest_NQR_line_MHz": 0.124}, "Zn5": {"Vzz_1e21_V_per_m2": 0.82, "asymmetry": 0.0, "Vzz_axis": "along c (towards a neighbouring Se)", "isotope": "67Zn", "quadrupole_coupling_size_MHz": 2.43, "highest_NQR_line_MHz": 0.73}, "Zn6": {"Vzz_1e21_V_per_m2": -0.163, "asymmetry": 0.0, "Vzz_axis": "along c (towards a neighbouring S)", "isotope": "67Zn", "quadrupole_coupling_size_MHz": 0.48, "highest_NQR_line_MHz": 0.144}, "Zn7": {"Vzz_1e21_V_per_m2": -0.149, "asymmetry": 0.0, "Vzz_axis": "along c (towards a neighbouring S)", "isotope": "67Zn", "quadrupole_coupling_size_MHz": 0.44, "highest_NQR_line_MHz": 0.132}, "Zn8": {"Vzz_1e21_V_per_m2": -0.15, "asymmetry": 0.0, "Vzz_axis": "along c (towards a neighbouring S)", "isotope": "67Zn", "quadrupole_coupling_size_MHz": 0.444, "highest_NQR_line_MHz": 0.133}, "Zn9": {"Vzz_1e21_V_per_m2": -0.33, "asymmetry": 0.0, "Vzz_axis": "along c (towards a neighbouring S)", "isotope": "67Zn", "quadrupole_coupling_size_MHz": 0.981, "highest_NQR_line_MHz": 0.294}, "Zn10": {"Vzz_1e21_V_per_m2": -0.35, "asymmetry": 0.0, "Vzz_axis": "along c (towards a neighbouring S)", "isotope": "67Zn", "quadrupole_coupling_size_MHz": 1.04, "highest_NQR_line_MHz": 0.311}, "Se1": {"Vzz_1e21_V_per_m2": 5.18, "asymmetry": 0.0}, "Se2": {"Vzz_1e21_V_per_m2": 5.19, "asymmetry": 0.0}, "S1": {"Vzz_1e21_V_per_m2": -0.174, "asymmetry": 0.0, "isotope": "33S", "quadrupole_coupling_size_MHz": 0.292, "highest_NQR_line_MHz": 0.146}, "S2": {"Vzz_1e21_V_per_m2": -0.182, "asymmetry": 0.0, "isotope": "33S", "quadrupole_coupling_size_MHz": 0.306, "highest_NQR_line_MHz": 0.153}, "S3": {"Vzz_1e21_V_per_m2": -0.181, "asymmetry": 0.0, "isotope": "33S", "quadrupole_coupling_size_MHz": 0.304, "highest_NQR_line_MHz": 0.152}, "S4": {"Vzz_1e21_V_per_m2": -0.199, "asymmetry": 0.0, "isotope": "33S", "quadrupole_coupling_size_MHz": 0.334, "highest_NQR_line_MHz": 0.167}, "S5": {"Vzz_1e21_V_per_m2": -0.183, "asymmetry": 0.0, "isotope": "33S", "quadrupole_coupling_size_MHz": 0.307, "highest_NQR_line_MHz": 0.154}, "S6": {"Vzz_1e21_V_per_m2": -0.182, "asymmetry": 0.0, "isotope": "33S", "quadrupole_coupling_size_MHz": 0.306, "highest_NQR_line_MHz": 0.153}, "S7": {"Vzz_1e21_V_per_m2": -0.07, "asymmetry": 0.0, "isotope": "33S", "quadrupole_coupling_size_MHz": 0.118, "highest_NQR_line_MHz": 0.059}, "S8": {"Vzz_1e21_V_per_m2": -0.089, "asymmetry": 0.0, "isotope": "33S", "quadrupole_coupling_size_MHz": 0.149, "highest_NQR_line_MHz": 0.074}}}, "structure": {"cell": {"a": 3.845, "c": 31.56}, "sites": [["Zn", "1a", 0, 0, 0], ["Zn", "1a", 0, 0, 0.1965], ["Zn", "1a", 0, 0, 0.3933], ["Zn", "1a", 0, 0, 0.59], ["Zn", "1a", 0, 0, 0.7951], ["Zn", "1b", "1/3", "2/3", 0.0982], ["Zn", "1b", "1/3", "2/3", 0.2949], ["Zn", "1b", "1/3", "2/3", 0.4916], ["Zn", "1b", "1/3", "2/3", 0.688], ["Zn", "1b", "1/3", "2/3", 0.8929], ["Se", "1a", 0, 0, 0.7173], ["Se", "1a", 0, 0, 0.9222], ["S", "1a", 0, 0, 0.1224], ["S", "1a", 0, 0, 0.3191], ["S", "1a", 0, 0, 0.5158], ["S", "1b", "1/3", "2/3", 0.024], ["S", "1b", "1/3", "2/3", 0.2208], ["S", "1b", "1/3", "2/3", 0.4175], ["S", "1b", "1/3", "2/3", 0.6142], ["S", "1b", "1/3", "2/3", 0.8191]], "relaxed_in": "r²SCAN", "starting_structure": "a calculated one from the Alexandria database"}, "ground_state": {"method": "r²SCAN", "program": "dft", "energy_above_hull_meV_per_atom": 11, "magnetic_order": "none"}, "notes_on_the_results": {"notes": ["The remaining notes are on the crystal's structure and ground state.", "Another structure of this formula, one from the Materials Project in space group I-4m2, lies 5 meV per atom below the crystal."]}, "run_times": {"this_property": ["r²SCAN single point with electric field gradients (20 atoms, 144 k-points): 32 s on 4 vCPUs (AMD EPYC)."]}}